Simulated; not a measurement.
{"formula": "CuAu5", "space_group": "C2/m", "property": "orbital make-up of the electronic states", "method": {"name": "r²SCAN, with Löwdin's projections of the states", "program": "our DFT code", "known_error": "In our tests on 61 crystals, our DFT code and VASP agreed within 0.05 eV on a centre and 1 point on a share nine times in ten, but another choice of orbitals often changes a share by 10 to 60% of itself, and typically moves a centre by 0.1 eV, or by 0.3 for an early metal's d and 0.7 for a metal's p."}, "notes": ["Our DFT code projects the states on free atoms' orbitals, made orthogonal by Löwdin's method, and our own script averages over energy, so counts and shares are approximate.", "A shell's centre is the mean energy of the middle 80% of its filled states, over all its element's atoms, and its marks are the means around their 10% and 90% points. Its count includes its share of the bonds, so a formally empty shell has one too.", "Energies are from the Fermi level, and states are counted down to −12 eV. A shell may have gaps between its marks, so its centre is a mean and needn't be a level. Weight in a distant band can pull a mark far out, and the centre too.", "Densities of states are of both spins, and are converged to about 5%, except beside narrow peaks and in dips. Those at the Fermi level are averaged over about 0.1 eV, so beside a steep edge they take in its tail.", "These states are calculated without spin–orbit coupling, which would split Au 5d."], "caution": "Some of these results are doubtful; see the notes after them.", "structure": {"cell": {"a": 12.22, "b": 2.899, "c": 5.807, "beta": 103.59}, "sites": [["Cu", "2a", 0, 0, 0], ["Au", "2c", 0, 0, 0.5], ["Au", "4i", 0.3371, 0, 0.6769], ["Au", "4i", 0.3404, 0, 0.1595]], "relaxed_in": "r²SCAN", "starting_structure": "a calculated one from the Alexandria database"}, "values": {"filled_shells": {"Cu 3d": {"electrons_per_atom": 9.8, "centre_eV": -2.33, "lower_mark_eV": -4.1, "upper_mark_eV": -1.7}, "Au 5d": {"electrons_per_atom": 9.8, "centre_eV": -4.42, "lower_mark_eV": -6.5, "upper_mark_eV": -2.3}}, "states_at_the_fermi_level_per_eV_per_atom": 0.27, "mean_states_per_eV_per_atom_in_ranges_from_the_fermi_level": {"−1.5 to 0 eV": 0.29, "−0.3 to 0 eV": 0.27, "0 to 0.3 eV": 0.28, "0 to 1.5 eV": 0.27}, "shares_at_the_fermi_level_percent": {"Au 5d": 27, "Cu 3d": 6, "the rest": 68}, "states_at_the_fermi_level_per_eV_per_atom_of_its_element": {"Cu 3d": 0.091, "Au 5d": 0.085}}, "ground_state": {"method": "r²SCAN", "program": "our DFT code", "energy_above_hull_meV_per_atom": 19, "magnetic_order": "none"}, "notes_on_the_results": {"notes": ["Within 1.5 eV of the Fermi level the density of states, per eV and atom and averaged over about 0.1 eV, is highest (0.37) at the lower end of that range. Within 1.5 eV of the Fermi level it is lowest (0.26) at +1.25 eV.", "The rest of the states lies in shells that aren't named, such as most elements' outer s, or in no orbital, as between the atoms. At the Fermi level it is so large that the named shells are a poor description. Most metals' empty p shells aren't projected on, so their neighbours' counts and shares take in part of that weight.", "The remaining notes are on the crystal's structure and ground state.", "The crystal's relaxation began in space group Cm with 6 atoms in the primitive cell, and ended within 0.03 Å of the higher symmetry of space group C2/m.", "Another structure of this formula, one from Alexandria in space group P4/mmm, lies 18 meV per atom below the crystal."]}, "run_times": {"this_property": ["Our DFT code, r²SCAN single point with density of states (6 atoms, 1,183 k-points, 6,348-point k-mesh for the density of states): 29 s on 16 vCPUs (AMD EPYC)."]}}